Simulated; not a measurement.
{"formula": "Ag3VO4", "space_group": "C2/c", "property": "the gap and the moments in a hybrid functional", "method": {"name": "a hybrid functional, starting from the crystal as relaxed in r²SCAN", "program": "dft", "settings": {"hybrid": "B3LYP"}, "run_in": "B3LYP", "as_run": ["The DFT code calculated the crystal as relaxed in r²SCAN, with no atom moved, in B3LYP, which has 20% exact exchange at every range, with parameters fitted to molecules."], "in_general": "Bands and any moments are made self-consistent in the hybrid from the ground state's magnetic order, with atoms held and without spin–orbit coupling. The less a crystal screens, the more exact exchange it needs. In our tests against 125 nonmagnetic solids' measured gaps, HSE06 was mostly nearer where PBE0 gave under 5 eV, which averaged 0.5 too wide. PBE0 was nearer above. Beyond 6.5 eV both fell short. The DFT code gives the levels and the moments, and our own scripts find the band edges among them."}, "notes": ["The DFT code calculated the crystal as relaxed in r²SCAN, with no atom moved, in B3LYP, which has 20% exact exchange at every range, with parameters fitted to molecules."], "structure": {"cell": {"a": 10.083, "b": 4.986, "c": 10.202, "beta": 115.64}, "sites": [["Ag", "4a", 0, 0, 0], ["Ag", "8f", 0.2378, 0.4528, 0.0945], ["V", "4e", 0, 0.5358, 0.25], ["O", "8f", 0.0931, 0.3329, 0.3979], ["O", "8f", 0.1207, 0.2653, 0.7127]], "relaxed_in": "r²SCAN", "starting_structure": "a measured one from the Crystallography Open Database"}, "values": {"band_gap_by_B3LYP_in_eV": 2.46}, "notes_on_the_results": {"notes": ["Band gap (B3LYP): 2.46 eV, indirect, from a point near k = (0, 0.59, 0) to a point near k = (0, 0.13, 0). The least direct gap is 2.83 eV, at a point near k = (0, 0.3, 0). r²SCAN's own gap is 1.16 eV, and its least direct gap is 1.47 eV. Here k is in the reciprocal axes of the conventional cell."]}, "run_times": {"this_calculation": ["B3LYP single point with band energies (16 atoms, 64 k-points, bands at 6 k-points): 35 s on 16 vCPUs (AMD EPYC)."]}}